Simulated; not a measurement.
{"material": "amorphous Si₀.₆Zr₀.₄O₂ on GaAs", "family": "amorphous insulators on silicon, germanium and other cubic channels", "design": {"channel": "GaAs", "host": "Si", "guest": "Zr", "share": 0.4, "nitrogen": 0}, "what": "one periodic stack of amorphous Si₀.₆Zr₀.₄O₂ and GaAs(001), with two interfaces", "formula": "Ga48Zr18As40O102Si27", "method": "A stack is periodic, with two abrupt interfaces on GaAs(001), and has no native oxide, interlayer, hydrogen or fixed charge. Both of the channel's faces end in Ga. The insulator has just enough extra anions to take the electrons of the faces' cut bonds. The insulator was melted and quenched between the faces by the learned potential PET-MAD, with every mass set to 25 u, under restraints that keep the channel whole, its back bonds free of anions, the anions apart and the film unpolarised. Then r²SCAN relaxed it for up to about eight steps at one k-point, with the channel's inner planes held, and lined up the two sides by the potentials at their atoms. The insulator's edges are medians over 6 cells of the glass alone, which PET-MAD quenched and r²SCAN relaxed. They are from PBE0 with 1/ε∞ of exact exchange, in one snapshot of PET-MAD's zero-point and 300 K vibrations. The channel's edges are HSE06's at r²SCAN's lattice, with the valence edge raised as spin–orbit coupling raises r²SCAN's. The code is our DFT code, but for the channel's lattice and spin–orbit shift and the glass's ε∞, which are VASP's.", "check_against_measurements": {"summary": "This method failed its check, against internal photoemission from one group on 12 channels and photoemission from seven groups on silicon. Between channels, a change in the insulator's conduction edge over the channel's valence edge was 0.68 eV off (root mean square), where 0.5 was allowed and predicting no change gives 0.70. A change of insulator was 0.69 eV off for electrons, against 0.64, and 0.87 for holes, against 0.92. Without silica, both were about twice as far off as predicting no change. Against internal photoemission, the conduction edges of insulators other than silica lay 0.5 eV too low on silicon, on average, and 0.5 eV too high on germanium. Barriers for holes were 0.7 eV too high on average, and Al₂O₃'s and HfO₂'s on silicon 0.9 to 2.3 eV too high. Nine of the alloy channels weren't compared, SiGe among them. The channel's gap, which the barrier for electrons subtracts, is unchecked, as are the density, the permittivity and the bonds.", "properties": {}}, "caveats": ["The potential feels no long-range field, and it sets where the ions near the interface end up, and so the interface's dipole. Melting eight pairs again in r²SCAN moved their mean barriers by up to 0.7 eV, and the standard errors leave that out.", "A stack has a gap if r²SCAN gives it over 0.3 eV at its one k-point. The others are averaged in, and the mean is unsound if they are the majority.", "By our own rule, a cell is partly crystallised if its cations' strongest Bragg peak is over half a perfect crystal's. Glassy ones have 0.15 to 0.4 of it, and some lie between.", "The hybrid's gaps of these glasses can miss those of real films by about 2 eV either way. Silica's is 9.9 eV against a measured 8.9 (Afanas'ev and Stesmans, 2000)."], "this_stack": {"electron_barrier_ev": 2.59, "hole_barrier_ev": 3.932, "r2scan_gap_at_one_k_point_ev": 1.794}, "mean_of_all_stacks": {"electron_barrier_ev": 2.834, "hole_barrier_ev": 3.685, "percent_with_a_gap": 100.0}, "partly_crystallised": false, "strongest_bragg_peak_of_the_cations": 0.168, "mean_atom_of_the_channel_faces": {"bonds_to_insulator_anions": 2.125, "bonds_to_insulator_cations": 0.062, "bonds_along_the_face": 0.0, "share_with_under_four_bonds": 0.0}, "largest_force_left_ev_angstrom": 0.094, "quench_ps": 13.8, "structure_from_learned_potential": {"lattice_angstrom": [[11.336, 0.0, 0.0], [0.0, 11.336, 0.0], [0.0, 0.0, 32.457]], "sites_fractional": [["Ga", 0.0252, 0.0158, 0.4384], ["Ga", 0.2139, 0.241, 0.4394], ["Ga", 0.0166, 0.5385, 0.4383], ["Ga", 0.2386, 0.7146, 0.4366], ["Ga", 0.5234, 0.0383, 0.4487], ["Ga", 0.761, 0.2321, 0.4392], ["Ga", 0.5255, 0.5353, 0.4376], ["Ga", 0.7614, 0.7467, 0.4265], ["As", 0.1124, 0.3789, 0.3942], ["As", 0.3719, 0.1283, 0.4012], ["As", 0.1317, 0.8697, 0.3971], ["As", 0.38, 0.6213, 0.3899], ["As", 0.6337, 0.3754, 0.3988], ["As", 0.8813, 0.1168, 0.3923], ["As", 0.6178, 0.8841, 0.3984], ["As", 0.8884, 0.6278, 0.3853], ["Ga", 0.9988, 0.2511, 0.3491], ["Ga", 0.2558, 1.0, 0.3526], ["Ga", 0.0075, 0.7595, 0.3472], ["Ga", 0.2479, 0.4934, 0.3497], ["Ga", 0.5005, 0.252, 0.3537], ["Ga", 0.7467, 0.9971, 0.3504], ["Ga", 0.5017, 0.7558, 0.3498], ["Ga", 0.7511, 0.4975, 0.3497], ["As", 0.125, 0.125, 0.3056], ["As", 0.375, 0.375, 0.3056], ["As", 0.125, 0.625, 0.3056], ["As", 0.375, 0.875, 0.3056], ["As", 0.625, 0.125, 0.3056], ["As", 0.875, 0.375, 0.3056], ["As", 0.625, 0.625, 0.3056], ["As", 0.875, 0.875, 0.3056], ["Ga", 0.0, 0.0, 0.262], ["Ga", 0.25, 0.25, 0.262], ["Ga", 0.0, 0.5, 0.262], ["Ga", 0.25, 0.75, 0.262], ["Ga", 0.5, 0.0, 0.262], ["Ga", 0.75, 0.25, 0.262], ["Ga", 0.5, 0.5, 0.262], ["Ga", 0.75, 0.75, 0.262], ["As", 0.125, 0.375, 0.2183], ["As", 0.375, 0.125, 0.2183], ["As", 0.125, 0.875, 0.2183], ["As", 0.375, 0.625, 0.2183], ["As", 0.625, 0.375, 0.2183], ["As", 0.875, 0.125, 0.2183], ["As", 0.625, 0.875, 0.2183], ["As", 0.875, 0.625, 0.2183], ["Ga", 0.0, 0.25, 0.1746], ["Ga", 0.25, 0.0, 0.1746], ["Ga", 0.0, 0.75, 0.1746], ["Ga", 0.25, 0.5, 0.1746], ["Ga", 0.5, 0.25, 0.1746], ["Ga", 0.75, 0.0, 0.1746], ["Ga", 0.5, 0.75, 0.1746], ["Ga", 0.75, 0.5, 0.1746], ["As", 0.125, 0.125, 0.131], ["As", 0.375, 0.375, 0.131], ["As", 0.125, 0.625, 0.131], ["As", 0.375, 0.875, 0.131], ["As", 0.625, 0.125, 0.131], ["As", 0.875, 0.375, 0.131], ["As", 0.625, 0.625, 0.131], ["As", 0.875, 0.875, 0.131], ["Ga", 0.0003, 0.0001, 0.0849], ["Ga", 0.2562, 0.2429, 0.0865], ["Ga", 0.0014, 0.5042, 0.0895], ["Ga", 0.2398, 0.7527, 0.0836], ["Ga", 0.4934, 0.0067, 0.087], ["Ga", 0.7486, 0.2471, 0.0874], ["Ga", 0.4918, 0.5102, 0.0871], ["Ga", 0.7463, 0.7523, 0.0902], ["As", 0.1304, 0.3776, 0.0481], ["As", 0.3716, 0.1167, 0.0384], ["As", 0.1162, 0.8788, 0.0367], ["As", 0.3674, 0.6294, 0.0375], ["As", 0.6165, 0.3759, 0.0473], ["As", 0.867, 0.1208, 0.0397], ["As", 0.614, 0.8706, 0.0475], ["As", 0.8852, 0.6444, 0.0506], ["Ga", 0.9838, 0.277, 0.0068], ["Ga", 0.2615, 0.9655, 0.9851], ["Ga", 0.9743, 0.7709, 0.9877], ["Ga", 0.2743, 0.4619, 0.9991], ["Ga", 0.4998, 0.2549, 0.0003], ["Ga", 0.7467, 0.9674, 0.0011], ["Ga", 0.4782, 0.7799, 0.9969], ["Ga", 0.7604, 0.5036, 0.0191], ["O", 0.4414, 0.5695, 0.487], ["O", 0.424, 0.9199, 0.9688], ["O", 0.3638, 0.5931, 0.7989], ["O", 0.1382, 0.4665, 0.8518], ["O", 0.0002, 0.8472, 0.9336], ["Zr", 0.7474, 0.639, 0.8373], ["O", 0.1018, 0.4415, 0.5443], ["O", 0.7758, 0.3154, 0.7752], ["O", 0.3689, 0.1482, 0.7789], ["O", 0.6215, 0.0173, 0.5827], ["O", 0.3861, 0.3951, 0.5553], ["Si", 0.7645, 0.552, 0.4877], ["O", 0.0251, 0.4852, 0.6198], ["Si", 0.143, 0.5453, 0.6381], ["O", 0.2039, 0.6434, 0.6086], ["O", 0.3471, 0.2856, 0.6895], ["Si", 0.3349, 0.4919, 0.7647], ["O", 0.4982, 0.7798, 0.5324], ["O", 0.6556, 0.2622, 0.555], ["Si", 0.1318, 0.1779, 0.9276], ["O", 0.8124, 0.4828, 0.8277], ["O", 0.5609, 0.1919, 0.6313], ["O", 0.517, 0.6909, 0.7461], ["Si", 0.6271, 0.6542, 0.7172], ["Si", 0.0988, 0.4607, 0.8042], ["O", 0.2257, 0.2601, 0.9029], ["O", 0.4509, 0.6423, 0.6094], ["O", 0.8957, 0.515, 0.4749], ["O", 0.0013, 0.6139, 0.964], ["O", 0.9398, 0.4624, 0.912], ["O", 0.6253, 0.7252, 0.6746], ["O", 0.2229, 0.4776, 0.9457], ["O", 0.9421, 0.6106, 0.5625], ["Zr", 0.724, 0.7359, 0.9318], ["O", 0.1309, 0.6997, 0.8935], ["Si", 0.2347, 0.1205, 0.592], ["O", 0.0805, 0.8049, 0.815], ["Si", 0.9866, 0.4786, 0.571], ["O", 0.3043, 0.766, 0.6806], ["O", 0.0443, 0.5881, 0.7905], ["O", 0.5761, 0.0932, 0.889], ["Si", 0.8247, 0.6924, 0.5627], ["Zr", 0.2724, 0.8883, 0.8354], ["O", 0.6372, 0.1499, 0.4626], ["O", 0.1205, 0.1484, 0.5644], ["O", 0.2034, 0.0679, 0.9469], ["O", 0.7952, 0.1598, 0.9158], ["O", 0.8567, 0.0932, 0.5558], ["Si", 0.731, 0.3858, 0.5525], ["Si", 0.2584, 0.0826, 0.7579], ["O", 0.1902, 0.7288, 0.749], ["Zr", 0.2657, 0.4618, 0.5189], ["O", 0.0708, 0.258, 0.9621], ["O", 0.7429, 0.6714, 0.7478], ["Si", 0.8295, 0.7855, 0.7557], ["Zr", 0.5021, 0.3657, 0.7032], ["O", 0.2419, 0.4448, 0.6431], ["O", 0.9736, 0.975, 0.4939], ["O", 0.3835, 0.8011, 0.8853], ["Zr", 0.362, 0.3625, 0.9115], ["O", 0.1529, 0.5963, 0.463], ["O", 0.1238, 0.6123, 0.6818], ["O", 0.3384, 0.7826, 0.4744], ["O", 0.7047, 0.4319, 0.5059], ["O", 0.6661, 0.6008, 0.8908], ["Si", 0.2519, 0.3077, 0.6541], ["O", 0.5491, 0.7036, 0.9522], ["O", 0.6194, 0.8337, 0.8926], ["Zr", 0.9857, 0.1444, 0.5228], ["O", 0.566, 0.6692, 0.8257], ["Zr", 0.47, 0.94, 0.5582], ["Si", 0.8605, 0.3527, 0.8128], ["Si", 0.9005, 0.5115, 0.9558], ["Si", 0.8924, 0.1434, 0.8789], ["Si", 0.2357, 0.6669, 0.707], ["O", 0.5119, 0.0199, 0.5062], ["O", 0.4495, 0.2938, 0.8643], ["O", 0.2997, 0.2387, 0.6121], ["Si", 0.1366, 0.8231, 0.9197], ["O", 0.4999, 0.4285, 0.642], ["O", 0.8131, 0.8247, 0.9788], ["O", 0.6213, 0.1549, 0.798], ["O", 0.3942, 0.3599, 0.9752], ["O", 0.7842, 0.8903, 0.7264], ["O", 0.3206, 0.5574, 0.7196], ["Si", 0.0695, 0.7205, 0.7748], ["O", 0.7474, 0.6478, 0.5236], ["O", 0.6777, 0.6082, 0.4511], ["O", 0.4918, 0.9724, 0.6442], ["O", 0.3992, 0.8181, 0.8003], ["O", 0.8475, 0.7292, 0.8827], ["O", 0.861, 0.248, 0.8468], ["O", 0.8402, 0.2132, 0.4901], ["Si", 0.6054, 0.0573, 0.6324], ["Si", 0.3283, 0.6923, 0.5916], ["Si", 0.4619, 0.696, 0.7914], ["O", 0.3928, 0.526, 0.8924], ["O", 0.8734, 0.7868, 0.4648], ["O", 0.6604, 0.0052, 0.9542], ["Si", 0.4078, 0.7001, 0.5066], ["O", 0.3133, 0.6506, 0.5425], ["O", 0.613, 0.2487, 0.7219], ["Zr", 0.4867, 0.9387, 0.9079], ["O", 0.7838, 0.1103, 0.739], ["O", 0.2683, 0.3386, 0.4794], ["O", 0.1221, 0.2531, 0.6631], ["O", 0.2254, 0.82, 0.957], ["O", 0.4465, 0.4081, 0.7596], ["Zr", 0.7022, 0.1026, 0.5232], ["O", 0.3409, 0.0567, 0.5681], ["O", 0.2159, 0.9862, 0.7911], ["O", 0.1409, 0.1562, 0.7447], ["O", 0.3858, 0.0145, 0.8588], ["O", 0.1402, 0.9147, 0.8802], ["O", 0.9656, 0.7616, 0.7438], ["O", 0.8733, 0.3865, 0.5635], ["O", 0.8847, 0.408, 0.9914], ["O", 0.0258, 0.1463, 0.8955], ["O", 0.3364, 0.8359, 0.5969], ["Zr", 0.6048, 0.5945, 0.6319], ["O", 0.9416, 0.033, 0.6877], ["Zr", 0.4926, 0.6606, 0.8893], ["O", 0.8297, 0.7907, 0.8068], ["Zr", 0.1048, 0.5324, 0.9063], ["O", 0.1, 0.1436, 0.4648], ["Si", 0.8641, 0.8779, 0.5028], ["O", 0.2123, 0.4284, 0.7763], ["O", 0.2001, 0.0351, 0.6334], ["O", 0.7416, 0.9471, 0.4988], ["O", 0.7146, 0.0306, 0.6635], ["O", 0.8748, 0.8219, 0.5489], ["Si", 0.6602, 0.1297, 0.9282], ["Si", 0.6959, 0.2057, 0.7594], ["O", 0.2735, 0.0148, 0.7107], ["Zr", 0.9601, 0.8563, 0.8602], ["Zr", 0.4733, 0.1556, 0.8302], ["Si", 0.8054, 0.0163, 0.7026], ["O", 0.652, 0.4564, 0.5866], ["O", 0.8832, 0.0095, 0.8593], ["O", 0.9952, 0.3665, 0.797], ["O", 0.594, 0.2302, 0.9547], ["Zr", 0.3315, 0.9228, 0.6574], ["O", 0.7422, 0.6788, 0.6025], ["O", 0.6163, 0.5203, 0.6989], ["Zr", 0.1032, 0.0997, 0.6891], ["Zr", 0.5069, 0.3276, 0.5936], ["O", 0.7706, 0.5732, 0.9631]]}, "structure_after_r2scan": {"lattice_angstrom": [[11.336, 0.0, 0.0], [0.0, 11.336, 0.0], [0.0, 0.0, 32.457]], "sites_fractional": [["Ga", 0.0279, 0.0161, 0.437], ["Ga", 0.2177, 0.2401, 0.4381], ["Ga", 0.0206, 0.5386, 0.4374], ["Ga", 0.2419, 0.7149, 0.4358], ["Ga", 0.5276, 0.037, 0.4472], ["Ga", 0.7631, 0.234, 0.4382], ["Ga", 0.528, 0.5342, 0.4358], ["Ga", 0.7634, 0.7464, 0.4255], ["As", 0.114, 0.3782, 0.3939], ["As", 0.3742, 0.1269, 0.4006], ["As", 0.1339, 0.8693, 0.3966], ["As", 0.3814, 0.6207, 0.3889], ["As", 0.6346, 0.3748, 0.398], ["As", 0.8831, 0.1169, 0.3918], ["As", 0.6197, 0.8832, 0.3982], ["As", 0.8906, 0.6273, 0.3846], ["Ga", 0.9996, 0.2514, 0.3488], ["Ga", 0.2565, 0.0005, 0.3521], ["Ga", 0.009, 0.7604, 0.347], ["Ga", 0.2477, 0.4935, 0.3494], ["Ga", 0.5004, 0.2513, 0.353], ["Ga", 0.7479, 0.9972, 0.3501], ["Ga", 0.5027, 0.7562, 0.3495], ["Ga", 0.7516, 0.498, 0.3492], ["As", 0.125, 0.125, 0.3056], ["As", 0.375, 0.375, 0.3056], ["As", 0.125, 0.625, 0.3056], ["As", 0.375, 0.875, 0.3056], ["As", 0.625, 0.125, 0.3056], ["As", 0.875, 0.375, 0.3056], ["As", 0.625, 0.625, 0.3056], ["As", 0.875, 0.875, 0.3056], ["Ga", 0.0, 0.0, 0.262], ["Ga", 0.25, 0.25, 0.262], ["Ga", 0.0, 0.5, 0.262], ["Ga", 0.25, 0.75, 0.262], ["Ga", 0.5, 0.0, 0.262], ["Ga", 0.75, 0.25, 0.262], ["Ga", 0.5, 0.5, 0.262], ["Ga", 0.75, 0.75, 0.262], ["As", 0.125, 0.375, 0.2183], ["As", 0.375, 0.125, 0.2183], ["As", 0.125, 0.875, 0.2183], ["As", 0.375, 0.625, 0.2183], ["As", 0.625, 0.375, 0.2183], ["As", 0.875, 0.125, 0.2183], ["As", 0.625, 0.875, 0.2183], ["As", 0.875, 0.625, 0.2183], ["Ga", 0.0, 0.25, 0.1746], ["Ga", 0.25, 0.0, 0.1746], ["Ga", 0.0, 0.75, 0.1746], ["Ga", 0.25, 0.5, 0.1746], ["Ga", 0.5, 0.25, 0.1746], ["Ga", 0.75, 0.0, 0.1746], ["Ga", 0.5, 0.75, 0.1746], ["Ga", 0.75, 0.5, 0.1746], ["As", 0.125, 0.125, 0.131], ["As", 0.375, 0.375, 0.131], ["As", 0.125, 0.625, 0.131], ["As", 0.375, 0.875, 0.131], ["As", 0.625, 0.125, 0.131], ["As", 0.875, 0.375, 0.131], ["As", 0.625, 0.625, 0.131], ["As", 0.875, 0.875, 0.131], ["Ga", 0.0012, 0.9987, 0.0845], ["Ga", 0.2576, 0.2417, 0.086], ["Ga", 0.0014, 0.5049, 0.0891], ["Ga", 0.2413, 0.7512, 0.0835], ["Ga", 0.4937, 0.0054, 0.0862], ["Ga", 0.7511, 0.2446, 0.0872], ["Ga", 0.4935, 0.5078, 0.0865], ["Ga", 0.7466, 0.7522, 0.0894], ["As", 0.1305, 0.3781, 0.0482], ["As", 0.3706, 0.1133, 0.0368], ["As", 0.1154, 0.8739, 0.036], ["As", 0.3674, 0.6259, 0.0371], ["As", 0.6191, 0.3716, 0.046], ["As", 0.8668, 0.1171, 0.0387], ["As", 0.6133, 0.8676, 0.0459], ["As", 0.8835, 0.6421, 0.0483], ["Ga", 0.9884, 0.2714, 0.0074], ["Ga", 0.2607, 0.9548, 0.9834], ["Ga", 0.9707, 0.7632, 0.9864], ["Ga", 0.2718, 0.4599, 0.9983], ["Ga", 0.4999, 0.2531, 0.9992], ["Ga", 0.7428, 0.9668, 0.999], ["Ga", 0.4799, 0.7719, 0.9953], ["Ga", 0.7629, 0.4965, 0.0168], ["O", 0.444, 0.5694, 0.4851], ["O", 0.4238, 0.9107, 0.9667], ["O", 0.366, 0.585, 0.797], ["O", 0.1436, 0.4563, 0.8501], ["O", 0.9988, 0.8368, 0.9319], ["Zr", 0.7453, 0.6358, 0.8344], ["O", 0.1047, 0.4401, 0.541], ["O", 0.7803, 0.3107, 0.7732], ["O", 0.3718, 0.1427, 0.7758], ["O", 0.6236, 0.0171, 0.5819], ["O", 0.3897, 0.3979, 0.5534], ["Si", 0.7666, 0.5505, 0.4858], ["O", 0.03, 0.4835, 0.6168], ["Si", 0.1476, 0.5431, 0.6356], ["O", 0.2096, 0.6409, 0.6063], ["O", 0.3513, 0.2816, 0.6865], ["Si", 0.338, 0.4849, 0.7623], ["O", 0.5055, 0.7788, 0.5302], ["O", 0.6592, 0.261, 0.5533], ["Si", 0.1369, 0.1722, 0.928], ["O", 0.8162, 0.481, 0.825], ["O", 0.5635, 0.1929, 0.6302], ["O", 0.5156, 0.686, 0.7443], ["Si", 0.627, 0.649, 0.7162], ["Si", 0.1057, 0.4523, 0.8024], ["O", 0.2366, 0.251, 0.9045], ["O", 0.4563, 0.6414, 0.6075], ["O", 0.8976, 0.5134, 0.4731], ["O", 0.003, 0.6058, 0.9616], ["O", 0.9453, 0.4502, 0.9104], ["O", 0.6278, 0.7207, 0.6736], ["O", 0.2269, 0.4728, 0.9439], ["O", 0.9467, 0.6103, 0.56], ["Zr", 0.7253, 0.7258, 0.9306], ["O", 0.1311, 0.6921, 0.8905], ["Si", 0.2392, 0.1179, 0.5896], ["O", 0.0774, 0.8015, 0.813], ["Si", 0.9908, 0.4779, 0.5682], ["O", 0.3083, 0.7616, 0.6784], ["O", 0.0576, 0.5814, 0.7883], ["O", 0.5777, 0.0885, 0.8855], ["Si", 0.8283, 0.6908, 0.5607], ["Zr", 0.2712, 0.8867, 0.834], ["O", 0.6403, 0.1494, 0.4611], ["O", 0.1243, 0.1457, 0.5625], ["O", 0.2022, 0.0541, 0.944], ["O", 0.7903, 0.1655, 0.9142], ["O", 0.8607, 0.0892, 0.5537], ["Si", 0.7342, 0.3847, 0.5503], ["Si", 0.259, 0.0786, 0.7559], ["O", 0.189, 0.7311, 0.7459], ["Zr", 0.2697, 0.4637, 0.5158], ["O", 0.0846, 0.2488, 0.9651], ["O", 0.7406, 0.6677, 0.7476], ["Si", 0.8291, 0.7812, 0.7543], ["Zr", 0.5087, 0.3583, 0.6999], ["O", 0.2459, 0.4424, 0.641], ["O", 0.9766, 0.9741, 0.4923], ["O", 0.3839, 0.7986, 0.8837], ["Zr", 0.3742, 0.3532, 0.9122], ["O", 0.1583, 0.5948, 0.4624], ["O", 0.1258, 0.6105, 0.679], ["O", 0.3429, 0.7838, 0.4731], ["O", 0.7068, 0.4299, 0.5037], ["O", 0.6648, 0.5962, 0.8874], ["Si", 0.2555, 0.3048, 0.6513], ["O", 0.5503, 0.6895, 0.9515], ["O", 0.6177, 0.8312, 0.8951], ["Zr", 0.9892, 0.1434, 0.5209], ["O", 0.5633, 0.6722, 0.8243], ["Zr", 0.4751, 0.9386, 0.556], ["Si", 0.8642, 0.3501, 0.8107], ["Si", 0.9042, 0.5017, 0.9537], ["Si", 0.893, 0.1456, 0.8789], ["Si", 0.2362, 0.665, 0.7051], ["O", 0.5155, 0.0189, 0.5046], ["O", 0.4503, 0.289, 0.8612], ["O", 0.3036, 0.2371, 0.6092], ["Si", 0.1355, 0.8133, 0.918], ["O", 0.5047, 0.4278, 0.6396], ["O", 0.8083, 0.8244, 0.9754], ["O", 0.6243, 0.1507, 0.7956], ["O", 0.3928, 0.3597, 0.9771], ["O", 0.787, 0.8848, 0.724], ["O", 0.318, 0.5543, 0.7185], ["Si", 0.0712, 0.7154, 0.7732], ["O", 0.75, 0.6452, 0.5221], ["O", 0.6795, 0.6075, 0.4495], ["O", 0.4949, 0.9737, 0.6445], ["O", 0.3912, 0.8122, 0.7972], ["O", 0.8448, 0.7253, 0.8801], ["O", 0.8643, 0.2468, 0.8453], ["O", 0.8427, 0.2123, 0.489], ["Si", 0.6076, 0.0579, 0.6314], ["Si", 0.3339, 0.6916, 0.5897], ["Si", 0.4594, 0.6921, 0.7896], ["O", 0.3996, 0.517, 0.8919], ["O", 0.8768, 0.7856, 0.4635], ["O", 0.6516, 0.0196, 0.9551], ["Si", 0.4132, 0.7004, 0.5046], ["O", 0.3188, 0.6522, 0.5406], ["O", 0.6202, 0.2425, 0.7193], ["Zr", 0.485, 0.9375, 0.9067], ["O", 0.7889, 0.1037, 0.738], ["O", 0.2753, 0.3392, 0.4773], ["O", 0.1259, 0.2496, 0.66], ["O", 0.2236, 0.8095, 0.9555], ["O", 0.4513, 0.404, 0.7556], ["Zr", 0.7068, 0.1017, 0.5215], ["O", 0.3455, 0.055, 0.5656], ["O", 0.2136, 0.9861, 0.79], ["O", 0.1436, 0.1544, 0.7416], ["O", 0.3858, 0.0113, 0.8562], ["O", 0.1377, 0.9072, 0.8789], ["O", 0.9634, 0.7495, 0.7428], ["O", 0.8762, 0.3869, 0.5613], ["O", 0.8883, 0.4007, 0.9901], ["O", 0.0254, 0.1536, 0.8965], ["O", 0.3419, 0.8349, 0.5953], ["Zr", 0.6096, 0.5921, 0.6301], ["O", 0.9445, 0.0268, 0.6855], ["Zr", 0.492, 0.6564, 0.8887], ["O", 0.8271, 0.7913, 0.8052], ["Zr", 0.1087, 0.524, 0.9044], ["O", 0.1029, 0.1433, 0.4635], ["Si", 0.8671, 0.8773, 0.5012], ["O", 0.2189, 0.4161, 0.7748], ["O", 0.2065, 0.0332, 0.6312], ["O", 0.7439, 0.9459, 0.4971], ["O", 0.7176, 0.03, 0.6621], ["O", 0.8768, 0.8209, 0.5472], ["Si", 0.6537, 0.1358, 0.9252], ["Si", 0.7009, 0.2008, 0.7575], ["O", 0.2732, 0.0089, 0.709], ["Zr", 0.9581, 0.8535, 0.8589], ["Zr", 0.4753, 0.1515, 0.8277], ["Si", 0.8088, 0.0118, 0.7009], ["O", 0.6552, 0.455, 0.5844], ["O", 0.8858, 0.0098, 0.8607], ["O", 0.9986, 0.3624, 0.7945], ["O", 0.5727, 0.2384, 0.9469], ["Zr", 0.3353, 0.9196, 0.6558], ["O", 0.7477, 0.676, 0.6011], ["O", 0.6199, 0.5153, 0.6977], ["Zr", 0.1053, 0.0969, 0.6865], ["Zr", 0.5093, 0.3271, 0.5909], ["O", 0.7734, 0.5632, 0.9602]]}, "definitions": "The barrier for holes is the channel's valence edge less the insulator's, and that for electrons is the insulator's conduction edge less the channel's. By our own rule, the glass's valence edge passes over one filled level for every 20 anions, which in oxides usually puts it 0.2 to 0.7 eV under the highest, and with nitrogen can put it further. Its conduction edge passes over up to as many empty levels that are spread over fewer than ten atoms.", "run_times": ["r²SCAN and HSE06 on the channel's crystal in our DFT code (8 atoms): 46 s on 16 vCPUs (Intel Xeon).", "melt, quench and vibrations of the glass with PET-MAD, 6 runs (105 atoms): 914 to 1,838 s each on 4 vCPUs (AMD EPYC, Intel Xeon).", "r²SCAN relaxation of the glass in our DFT code, 6 runs (105 atoms): 167 to 313 s each on 16 vCPUs (AMD EPYC).", "levels of the glass in our DFT code, once with HSE06 and twice with dielectric-dependent PBE0, 6 runs (105 atoms): 193 to 270 s each on 16 vCPUs (AMD EPYC).", "melt and quench of the insulator on the channel with PET-MAD, 10 runs (235 atoms): 821 to 1,258 s each on 16 vCPUs (AMD EPYC).", "r²SCAN relaxation of the stack in our DFT code, 10 runs (235 atoms): 200 to 615 s each on 16 vCPUs (AMD EPYC, Intel Xeon)."]}